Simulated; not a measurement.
{"formula": "TaGa3", "space_group": "I4/mmm", "property": "surface energy and work function", "of": {"face": "(1 0 1)", "termination": "half a plane of Ga, with Ga at 0.87 Å and Ta at 1.74 Å beneath it as cut"}, "method": {"name": "r²SCAN on a slab", "program": "dft", "known_error": "In our r²SCAN tests, work functions were 0.2 eV too low on average and up to 0.7 (37 faces of 16 crystals), and five elements' mean surface energies within 21% of measurement; compounds' are untested."}, "notes": ["The surface stress is rough: in our test on one face of a metal, it went from 0.8 to 1.9 N/m with the mesh and the thickness.", "The cut leaves half of one plane on each side, and a face that ends in a whole plane can have very different values.", "The cut breaks 33.5 Ga–Ga (2.68 to 2.88 Å) and 22.3 Ta–Ga (2.68 to 2.88 Å) bonds per nm², for the two new faces together.", "The slab is bare and stoichiometric. A learned potential (PET-OMat) chose its cut and starting positions, from which r²SCAN relaxed it. A reconstruction may have been missed, and no other thickness was tried.", "The values leave out spin–orbit coupling."], "values": {"surface_energy_J_per_m2": 1.35, "work_function_eV": 4.35, "tensile_surface_stress_averaged_over_directions_N_per_m": 2.2, "outer_atoms_move_out_from_slab_middle_A": {"Ga": -0.16}}, "structure": {"cell": {"a": 3.789, "c": 8.668}, "sites": [["Ta", "2a", 0, 0, 0], ["Ga", "2b", 0, 0, 0.5], ["Ga", "4d", 0, 0.5, 0.25]], "relaxed_in": "r²SCAN", "starting_structure": "a calculated one from the Materials Project", "slab": {"atoms": 32, "thickness_A": 13.9, "surface_cell": {"a": 5.1, "b": 7.39, "gamma": 107.9}}}, "ground_state": {"method": "r²SCAN", "program": "dft", "energy_above_hull_meV_per_atom": 5, "magnetic_order": "none"}, "run_times": {"this_property": ["The learned potential PET-OMat, first guess at the structure, which DFT may not use (4 atoms): 14 s on 4 vCPUs (AMD EPYC).", "The learned potential PET-OMat, screening and relaxations of candidate slabs, 3 runs (at most 112 atoms): from 27 s (1 face) to 2.1 min (13 faces) on 16 vCPUs (AMD EPYC), summing to 3.1 min.", "r²SCAN relaxation in a fixed cell, 2 runs (cell with vacuum): 48 s (16 atoms, 100 k-points, 5 steps) and 2.6 min (28 atoms, 56 k-points, 6 steps) on 4 vCPUs (Intel Xeon).", "r²SCAN relaxation in a fixed cell (32 atoms, 40 k-points, cell with vacuum, 5 steps): 4 s on one H100 GPU.", "r²SCAN single point (28 atoms, 121 k-points, cell with vacuum): 4 s on one H100 GPU.", "r²SCAN single point, 5 runs: from 14 s (4 atoms, 15×15×15 k-mesh) to 2.0 min (32 atoms, 88 k-points, cell with vacuum) on 4 vCPUs, summing to 3.9 min.", "Together these used 79 vCPU-minutes and 8 s of an H100.", "These runs were for 3 cuts of its faces together."]}}